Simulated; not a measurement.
{"material": "6 layers of WSe₂, stacked as AbA BcB AbA CaC AbA BcB", "series": ["6 layers of WSe₂: the stacking changes"], "method": "Plane-wave PAW DFT in VASP, with static nuclei and a dipole correction, for a free-standing stack. It's relaxed in r²SCAN+rVV10 at 380 eV and 12×12 k-points, and again in each of rev-vdW-DF2, optB86b-vdW and LDA, on that method's own lattice. The lattice is the lone layer's. HSE06-D3(BJ) gives single points on the r²SCAN+rVV10 structures, at 350 eV and 6×6 k-points. Levels are generalised Kohn–Sham ones, on the mesh and the lines of symmetry, or for HSE06 on its mesh and at the main method's edges and valleys. Spin–orbit coupling is left out unless it's named, and starts with spin were tried in r²SCAN+rVV10. Each layer's type of structure is assumed, and it may never have been made in that form. The stacking is chosen, and keeps its threefold symmetry. It needn't be the lowest. The FFT grids are set by hand, so that compared runs share them, and VASP warns wherever one is under its accurate size.", "definitions": "A stacking's letters are its planes' sites from the bottom, with capitals for the anions and a space between layers. Two layers are parallel if the sites run the same way from the first plane of each to its second. The binding energy is against the layers alone on the same lattice, per area of one interface, and a spacing is between the facing planes of atoms. The potential's step is the electrostatic potential in the vacuum above less that below, and so is positive where the dipole points up. An electron's vacuum level is that much higher below than above. The polarisation is the dipole per area, which is ε₀ times the step. The moved electrons are those that cross the middle of a gap as the layers are put together.", "known_errors": ["Against measurements, r²SCAN+rVV10's mean absolute error, as a share of their mean, is 16% for the steps of BN's and four dichalcogenides' parallel stacks of 2 to 6 layers (chiefly Wang et al., arXiv:2108.07659, and Cao et al., arXiv:2407.20303; 14 values, mostly too low; 18% in changes between like cases, with 13 of 16 the right way; mark met); 0.3% for hexagonal layers' lattice constants, against their bulk crystals' (11 values, mostly too high; 2.2% in changes between like cases, with 53 of 53 the right way; mark met); 1.6% for the distances between layers' middles, against their bulk crystals' (13 values, mostly too high; 3.4% in changes between like cases, with 67 of 67 the right way; mark met). The marks are our own, and were set beforehand.", "r²SCAN+rVV10's steps are 10% off measured ones in bilayers and 20% in thicker stacks, for BN and dichalcogenides. It puts MoS₂'s above those of WS₂, MoSe₂ and WSe₂, where the one study of all four puts it lowest.", "The LDA has no long-range dispersion. Its binding energies in an early sample of bilayers differ from r²SCAN+rVV10's by 34% (144 cases, mostly below, and 50% at worst).", "Band edges and gaps weren't checked against measurements. These methods' gaps, HSE06's included, are usually under a free layer's quasiparticle gap."], "layers": [{"layer": "WSe₂", "structure": "trigonal prismatic (H)", "r²SCAN+rVV10": {"own_lattice_constant_A": 3.303, "strain_percent": 0.0, "size_of_its_own_step_V": 0.0}}], "each_layer_against_the_one_below": ["parallel", "parallel", "parallel", "parallel", "parallel"], "lattice_constant_A": {"r²SCAN+rVV10": 3.303, "rev-vdW-DF2": 3.299, "optB86b-vdW": 3.297, "LDA": 3.252}, "binding_energy_meV_per_A2": {"r²SCAN+rVV10": 21.92, "LDA": 12.44}, "spacings_from_the_bottom_A": {"r²SCAN+rVV10": [3.274, 3.265, 3.265, 3.265, 3.275], "rev-vdW-DF2": [3.183, 3.182, 3.185, 3.183, 3.183], "optB86b-vdW": [3.196, 3.196, 3.198, 3.197, 3.197], "LDA": [3.076, 3.085, 3.089, 3.087, 3.077]}, "potential's_step_mV": {"r²SCAN+rVV10": -47.4, "rev-vdW-DF2": -53.6, "optB86b-vdW": -50.7, "LDA": -68.3, "HSE06-D3(BJ)": -44.6}, "methods_agree_on_its_sign": "yes", "polarisation_pC_per_m": {"r²SCAN+rVV10": -0.42, "rev-vdW-DF2": -0.475, "optB86b-vdW": -0.449, "LDA": -0.605, "HSE06-D3(BJ)": -0.395}, "rise_of_the_mean_potential_at_the_atoms_from_each_layer_to_the_next_mV": {"r²SCAN+rVV10": [-38.9, 48.2, 48.4, -48.6, -55.0], "rev-vdW-DF2": [-40.9, 51.8, 52.2, -52.4, -62.3], "rev-vdW-DF2 with spin–orbit coupling": [-40.4, 51.1, 51.6, -51.8, -61.5], "optB86b-vdW": [-39.2, 49.1, 49.6, -49.8, -58.6], "LDA": [-49.7, 62.6, 63.5, -63.7, -78.2], "HSE06": [-36.2, 45.6, 45.6, -45.9, -52.5]}, "electrons_moved_up_across_each_gap_1e12_per_cm2": {"r²SCAN+rVV10": [1.37, -1.48, -1.49, 1.49, 1.5]}, "gap_eV": {"r²SCAN+rVV10": 1.216, "rev-vdW-DF2": 1.027, "rev-vdW-DF2 with spin–orbit coupling": 0.872, "optB86b-vdW": 1.054, "LDA": 0.94, "HSE06": 1.608}, "valence_and_conduction_edges_against_the_vacuum_above_eV": {"r²SCAN+rVV10": [-5.097, -3.881], "rev-vdW-DF2": [-5.124, -4.098], "rev-vdW-DF2 with spin–orbit coupling": [-5.07, -4.198], "optB86b-vdW": [-5.086, -4.033], "LDA": [-5.114, -4.174], "HSE06": [-5.268, -3.661]}, "their_places": {"r²SCAN+rVV10": ["Γ, with 8%, 33%, 32%, 17%, 9% and 2% on the layers from the bottom", "0.56 of the way from Γ to K, with 3%, 9%, 25%, 38%, 20% and 5% on the layers from the bottom"], "rev-vdW-DF2 with spin–orbit coupling": ["Γ, with 9%, 37%, 32%, 14%, 7% and 2% on the layers from the bottom", "0.56 of the way from Γ to K, with 3%, 8%, 24%, 39%, 20% and 5% on the layers from the bottom"], "HSE06": ["Γ, with 7%, 30%, 32%, 19%, 10% and 2% on the layers from the bottom", "0.56 of the way from Γ to K, with 3%, 10%, 25%, 37%, 20% and 5% on the layers from the bottom"]}, "r²SCAN+rVV10_structure": {"cell_A": [[2.8606, -1.6516, 0.0], [2.8606, 1.6516, 0.0], [0.0, 0.0, 51.0]], "fractional_positions": {"Se": "0.0000 0.0000 0.1436; 0.0000 0.0000 0.2090; 0.3333 0.3333 0.2732; 0.3333 0.3333 0.3386; 0.0000 0.0000 0.4026; 0.0000 0.0000 0.4680; 0.6667 0.6667 0.5320; 0.6667 0.6667 0.5974; 0.0000 0.0000 0.6614; 0.0000 0.0000 0.7268; 0.3333 0.3333 0.7910; 0.3333 0.3333 0.8564", "W": "0.3333 0.3333 0.1763; 0.6667 0.6667 0.3059; 0.3333 0.3333 0.4353; 0.0000 0.0000 0.5647; 0.3333 0.3333 0.6941; 0.6667 0.6667 0.8237"}}, "run_times": ["r²SCAN+rVV10 relaxation in VASP, 3 runs (3 atoms): 64 to 159 s each on 8 vCPUs (AMD EPYC).", "r²SCAN+rVV10 relaxation in VASP (18 atoms): 1,247 s on 16 vCPUs (AMD EPYC).", "r²SCAN+rVV10 single point and bands in VASP (18 atoms): 323 s on 32 vCPUs (AMD EPYC).", "rev-vdW-DF2 relaxation in VASP, 2 runs (3 atoms): 74 to 81 s each on 8 vCPUs (AMD EPYC).", "rev-vdW-DF2 relaxation in VASP (18 atoms): 573 s on 16 vCPUs (Intel Xeon).", "rev-vdW-DF2 single point and bands in VASP (18 atoms): 192 s on 32 vCPUs (AMD EPYC).", "rev-vdW-DF2 single point and bands with spin–orbit coupling in VASP (18 atoms): 1,332 s on 32 vCPUs (Intel Xeon).", "optB86b-vdW relaxation in VASP, 2 runs (3 atoms): 79 to 81 s each on 8 vCPUs (AMD EPYC, Intel Xeon).", "optB86b-vdW relaxation in VASP (18 atoms): 599 s on 16 vCPUs (AMD EPYC).", "optB86b-vdW single point and bands in VASP (18 atoms): 195 s on 32 vCPUs (AMD EPYC).", "LDA relaxation in VASP, 2 runs (3 atoms): 29 to 35 s each on 8 vCPUs (AMD EPYC).", "LDA relaxation in VASP (18 atoms): 980 s on 16 vCPUs (AMD EPYC).", "LDA single point and bands in VASP (18 atoms): 258 s on 32 vCPUs (AMD EPYC).", "r²SCAN+rVV10 single points with spin in VASP (18 atoms): 1,732 s on 16 vCPUs (AMD EPYC).", "r²SCAN+rVV10 single points of the layers, together and alone, in VASP (18 atoms): 704 s on 16 vCPUs (AMD EPYC).", "HSE06-D3(BJ) single point in VASP (18 atoms): 1,966 s on 32 vCPUs (AMD EPYC)."]}